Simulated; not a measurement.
{"formula": "LaPdSb", "space_group": "F-43m", "property": "band gap under pressure", "method": {"name": "r²SCAN+rVV10, from cells of slightly less and more volume with the shape and atoms relaxed, at 0 K", "program": "dft", "known_error": "In our tests of r²SCAN on nine mostly stiff crystals without moments, the gap's dE/d ln V was on average 1.0 eV from the measured one and its dE/dP 7 meV per GPa, though a soft crystal's error per GPa can be many times that."}, "notes": ["The slopes leave out spin–orbit coupling, which can change them.", "The remaining notes are on the crystal's structure and ground state.", "Without spin–orbit coupling, a narrow gap in r²SCAN+rVV10 of a compound of Sb, Te, Hg or Tl can be too wide as well as too narrow."], "caution": "Some of these results are doubtful; see the notes after them.", "values": {"gap_slope_with_pressure_meV_per_GPa": 2.0, "gap_slope_with_log_volume_eV": -0.18, "least_direct_gap_slope_with_log_volume_eV": -0.55, "hydrostatic_bulk_modulus_GPa": 86.4}, "structure": {"cell": {"a": 6.798}, "sites": [["La", "4a", 0, 0, 0], ["Pd", "4c", 0.25, 0.25, 0.25], ["Sb", "4b", 0.5, 0.5, 0.5]], "relaxed_in": "r²SCAN+rVV10", "starting_structure": "a calculated one from the Alexandria database"}, "ground_state": {"method": "r²SCAN+rVV10", "program": "dft", "energy_above_hull_meV_per_atom": 32, "band_gap_eV": 0.44, "band_gap_with_spin_orbit_eV": 0.35, "magnetic_order": "none"}, "notes_on_the_results": {"notes": ["With 2% less and more volume (steps of 0.02 in ln V), and the shape and atoms relaxed, the pressure changes by +1.81 and −1.65 GPa, which is a bulk modulus of 86.4 GPa.", "The r²SCAN+rVV10 gap changes by +4 meV when squeezed and by −3 meV when stretched, so dE/d ln V is −0.18 eV and dE/dP is 2.0 meV per GPa.", "The least direct gap changes by +11 meV when squeezed and by −10 meV when stretched, so its dE/d ln V is −0.55 eV and its dE/dP is 6.3 meV per GPa.", "A slope of under 1 eV in the volume is within the method's error, so even its sign is unsure.", "The remaining notes are on the crystal's structure and ground state.", "The crystal lies 32 meV per atom above another structure of this formula, one from the Materials Project in space group P6_3/mmc."]}, "run_times": {"this_property": ["r²SCAN+rVV10 relaxation in a fixed cell, 3 runs (3 atoms, 8×8×8 k-mesh, 1 step): 10 s each on 4 vCPUs (Intel Xeon), summing to 30 s.", "r²SCAN+rVV10 single point with band energies, 3 runs (3 atoms, 7×7×7 k-mesh, bands at 21 k-points): 8 s each on 4 vCPUs (Intel Xeon), summing to 24 s.", "Together these used 3.6 vCPU-minutes."]}}